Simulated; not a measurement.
{"formula": "SrAl2TeO6", "space_group": "C2/c", "property": "infrared spectrum", "method": {"name": "r²SCAN, from the harmonic vibrations at Γ and the Born charges", "program": "dft", "known_error": "In our tests of r²SCAN on 200 measured infrared and Raman lines of 41 crystals, half of the frequencies were within 1.6% and nine in ten within 7%, soft ones worst, but no intensity was compared with a measurement."}, "notes": ["By symmetry, the optical modes are 14Ag + 16Bg, seen in Raman spectra alone; and 13Au + 14Bu, seen in infrared spectra alone.", "Only a few kinds of bond are examined in naming a mode's motion, so it may also stretch others.", "The lines are at their harmonic, transverse frequencies. Stability away from Γ wasn't calculated. Intensities are areas, averaged over directions and for a mole of the formula as it's written. A relative one has the largest as 100, and is null where symmetry forbids the line. Brackets give the direction of the field that is absorbed. Only the main shares of the kinetic energy are given.", "The values leave out spin–orbit coupling.", "The remaining notes are on the crystal's structure and ground state.", "The gap in r²SCAN is typically 20 to 30% too narrow, by our tests."], "values": {"infrared_active_lines": 27, "strongest_line_cm-1": 723, "its_intensity_km_per_mol": 1725, "total_intensity_km_per_mol": 7160, "highest_polar_longitudinal_frequency_cm-1": 893, "lines": [{"frequency_cm-1": 55, "symmetry": "Bg", "relative_intensity": null, "raman_active": true, "kinetic_energy": "Sr 36%, O 26%, Te 20%"}, {"frequency_cm-1": 85, "symmetry": "Bu (⊥ b)", "relative_intensity": 1, "raman_active": false, "kinetic_energy": "Sr 42%, Te 32%, O 23%"}, {"frequency_cm-1": 91, "symmetry": "Ag", "relative_intensity": null, "raman_active": true, "kinetic_energy": "Sr 35%, Te 28%, O 26%"}, {"frequency_cm-1": 100, "symmetry": "Bg", "relative_intensity": null, "raman_active": true, "kinetic_energy": "O 36%, Te 34%, Sr 23%"}, {"frequency_cm-1": 115, "symmetry": "Bg", "relative_intensity": null, "raman_active": true, "kinetic_energy": "Te 48%, Sr 36%"}, {"frequency_cm-1": 135, "symmetry": "Bg", "relative_intensity": null, "raman_active": true, "kinetic_energy": "O 66%, Sr 27%"}, {"frequency_cm-1": 142, "symmetry": "Ag", "relative_intensity": null, "raman_active": true, "kinetic_energy": "O 59%, Al 38%"}, {"frequency_cm-1": 149, "symmetry": "Bu (⊥ b)", "relative_intensity": 3, "raman_active": false, "kinetic_energy": "O 50%, Al 26%"}, {"frequency_cm-1": 155, "symmetry": "Bg", "relative_intensity": null, "raman_active": true, "kinetic_energy": "Te 48%, O 35%"}, {"frequency_cm-1": 156, "symmetry": "Au (∥ b)", "relative_intensity": 2, "raman_active": false, "kinetic_energy": "Sr 68%, Te 17%"}, {"frequency_cm-1": 171, "symmetry": "Ag", "relative_intensity": null, "raman_active": true, "kinetic_energy": "Sr 50%, Te 39%"}, {"frequency_cm-1": 176, "symmetry": "Bu (⊥ b)", "relative_intensity": 5, "raman_active": false, "kinetic_energy": "O 41%, Sr 30%, Te 26%"}, {"frequency_cm-1": 195, "symmetry": "Bu (⊥ b)", "relative_intensity": 0, "raman_active": false, "kinetic_energy": "O 65%, Sr 17%"}, {"frequency_cm-1": 202, "symmetry": "Bg", "relative_intensity": null, "raman_active": true, "kinetic_energy": "Sr 54%, O 35%"}, {"frequency_cm-1": 203, "symmetry": "Ag", "relative_intensity": null, "raman_active": true, "kinetic_energy": "O 80%, Al 16%"}, {"frequency_cm-1": 218, "symmetry": "Bu (⊥ b)", "relative_intensity": 10, "raman_active": false, "kinetic_energy": "O 45%, Sr 45%"}, {"frequency_cm-1": 228, "symmetry": "Ag", "relative_intensity": null, "raman_active": true, "kinetic_energy": "O 62%, Al 19%"}, {"frequency_cm-1": 233, "symmetry": "Au (∥ b)", "relative_intensity": 0, "raman_active": false, "kinetic_energy": "O 86%"}, {"frequency_cm-1": 256, "symmetry": "Au (∥ b)", "relative_intensity": 6, "raman_active": false, "kinetic_energy": "O 59%, Te 27%"}, {"frequency_cm-1": 267, "symmetry": "Bu (⊥ b)", "relative_intensity": 9, "raman_active": false, "kinetic_energy": "O 78%"}, {"frequency_cm-1": 271, "symmetry": "Bg", "relative_intensity": null, "raman_active": true, "kinetic_energy": "O 71%"}, {"frequency_cm-1": 288, "symmetry": "Au (∥ b)", "relative_intensity": 13, "raman_active": false, "kinetic_energy": "O 82%"}, {"frequency_cm-1": 296, "symmetry": "Bu (⊥ b)", "relative_intensity": 8, "raman_active": false, "kinetic_energy": "O 70%, Al 19%"}, {"frequency_cm-1": 305, "symmetry": "Bg", "relative_intensity": null, "raman_active": true, "kinetic_energy": "O 82%"}, {"frequency_cm-1": 306, "symmetry": "Ag", "relative_intensity": null, "raman_active": true, "kinetic_energy": "O 75%, Al 17%"}, {"frequency_cm-1": 308, "symmetry": "Ag", "relative_intensity": null, "raman_active": true, "kinetic_energy": "O 92%"}, {"frequency_cm-1": 324, "symmetry": "Au (∥ b)", "relative_intensity": 13, "raman_active": false, "kinetic_energy": "O 88%"}, {"frequency_cm-1": 353, "symmetry": "Bg", "relative_intensity": null, "raman_active": true, "kinetic_energy": "O 72%, Al 26%"}, {"frequency_cm-1": 381, "symmetry": "Au (∥ b)", "relative_intensity": 0, "raman_active": false, "kinetic_energy": "O 68%, Al 30%"}, {"frequency_cm-1": 382, "symmetry": "Bu (⊥ b)", "relative_intensity": 68, "raman_active": false, "kinetic_energy": "O 71%, Al 21%"}, {"frequency_cm-1": 389, "symmetry": "Au (∥ b)", "relative_intensity": 1, "raman_active": false, "kinetic_energy": "O 70%, Al 26%"}, {"frequency_cm-1": 409, "symmetry": "Bu (⊥ b)", "relative_intensity": 2, "raman_active": false, "kinetic_energy": "O 77%, Al 19%"}, {"frequency_cm-1": 412, "symmetry": "Bg", "relative_intensity": null, "raman_active": true, "kinetic_energy": "O 70%, Al 26%"}, {"frequency_cm-1": 430, "symmetry": "Ag", "relative_intensity": null, "raman_active": true, "kinetic_energy": "O 71%, Al 25%"}, {"frequency_cm-1": 450, "symmetry": "Bg", "relative_intensity": null, "raman_active": true, "kinetic_energy": "O 74%, Al 15%"}, {"frequency_cm-1": 454, "symmetry": "Ag", "relative_intensity": null, "raman_active": true, "kinetic_energy": "O 77%, Al 22%"}, {"frequency_cm-1": 461, "symmetry": "Au (∥ b)", "relative_intensity": 18, "raman_active": false, "kinetic_energy": "O 66%, Al 33%"}, {"frequency_cm-1": 493, "symmetry": "Bg", "relative_intensity": null, "raman_active": true, "kinetic_energy": "O 54%, Al 42%"}, {"frequency_cm-1": 502, "symmetry": "Bu (⊥ b)", "relative_intensity": 8, "raman_active": false, "kinetic_energy": "O 63%, Al 33%"}, {"frequency_cm-1": 522, "symmetry": "Bu (⊥ b)", "relative_intensity": 19, "raman_active": false, "kinetic_energy": "Al 54%, O 40%"}, {"frequency_cm-1": 530, "symmetry": "Ag", "relative_intensity": null, "raman_active": true, "kinetic_energy": "O 70%, Al 26%"}, {"frequency_cm-1": 531, "symmetry": "Au (∥ b)", "relative_intensity": 0, "raman_active": false, "kinetic_energy": "O 83%"}, {"frequency_cm-1": 537, "symmetry": "Ag", "relative_intensity": null, "raman_active": true, "kinetic_energy": "O 56%, Al 43%"}, {"frequency_cm-1": 569, "symmetry": "Au (∥ b)", "relative_intensity": 0, "raman_active": false, "kinetic_energy": "Al 82%, O 18%", "motion": "stretches Al–O"}, {"frequency_cm-1": 589, "symmetry": "Bg", "relative_intensity": null, "raman_active": true, "kinetic_energy": "Al 78%, O 21%", "motion": "stretches Al–O"}, {"frequency_cm-1": 723, "symmetry": "Bu (⊥ b)", "relative_intensity": 100, "raman_active": false, "kinetic_energy": "O 68%, Al 30%", "motion": "stretches Al–O"}, {"frequency_cm-1": 728, "symmetry": "Bg", "relative_intensity": null, "raman_active": true, "kinetic_energy": "O 69%, Al 31%", "motion": "stretches Al–O"}, {"frequency_cm-1": 738, "symmetry": "Ag", "relative_intensity": null, "raman_active": true, "kinetic_energy": "O 69%, Al 30%", "motion": "stretches Al–O"}, {"frequency_cm-1": 752, "symmetry": "Bg", "relative_intensity": null, "raman_active": true, "kinetic_energy": "O 86%", "motion": "stretches Al–O"}, {"frequency_cm-1": 757, "symmetry": "Au (∥ b)", "relative_intensity": 30, "raman_active": false, "kinetic_energy": "O 77%, Al 22%", "motion": "stretches Al–O"}, {"frequency_cm-1": 784, "symmetry": "Bu (⊥ b)", "relative_intensity": 47, "raman_active": false, "kinetic_energy": "O 76%, Al 23%", "motion": "stretches Al–O"}, {"frequency_cm-1": 797, "symmetry": "Ag", "relative_intensity": null, "raman_active": true, "kinetic_energy": "O 73%, Al 27%", "motion": "stretches Al–O"}, {"frequency_cm-1": 813, "symmetry": "Bu (⊥ b)", "relative_intensity": 15, "raman_active": false, "kinetic_energy": "O 80%, Al 19%", "motion": "stretches Al–O"}, {"frequency_cm-1": 815, "symmetry": "Au (∥ b)", "relative_intensity": 35, "raman_active": false, "kinetic_energy": "O 84%, Al 15%", "motion": "stretches Al–O"}, {"frequency_cm-1": 859, "symmetry": "Ag", "relative_intensity": null, "raman_active": true, "kinetic_energy": "O 84%", "motion": "stretches Al–O"}, {"frequency_cm-1": 859, "symmetry": "Au (∥ b)", "relative_intensity": 0, "raman_active": false, "kinetic_energy": "O 87%", "motion": "stretches Al–O"}, {"frequency_cm-1": 860, "symmetry": "Bg", "relative_intensity": null, "raman_active": true, "kinetic_energy": "O 88%", "motion": "stretches Al–O"}]}, "structure": {"cell": {"a": 10.398, "b": 9.767, "c": 5.727, "beta": 106.48}, "sites": [["Sr", "4e", 0, 0.158, 0.25], ["Al", "8f", 0.2162, 0.0935, 0.7994], ["Te", "4e", 0, 0.6308, 0.25], ["O", "8f", 0.115, 0.2388, 0.6688], ["O", "8f", 0.1169, 0.3524, 0.1063], ["O", "8f", 0.1682, 0.0147, 0.0392]], "relaxed_in": "r²SCAN", "starting_structure": "a calculated one from the Alexandria database"}, "ground_state": {"method": "r²SCAN", "program": "dft", "energy_above_hull_meV_per_atom": 50, "magnetic_order": "none"}, "notes_on_the_results": {"notes": ["The Born charges, as means over directions and each element's atoms, are 2.45 for Sr, 2.80 for Al, 3.83 for Te and −1.98 for O. A line's dipole needn't follow from the mean Born charges, since their principal values run from 2.94 to 5.37 for Te and from −3.18 to −0.98 for O."]}, "run_times": {"this_property": ["r²SCAN DFPT Γ-point phonons, permittivity and Born charges with their ground state (20 atoms, 36 k-points, further k-points of its own for the field's response): 93 s on 16 vCPUs (Intel Xeon)."]}}